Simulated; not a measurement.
{"formula": "SrAl2S4", "space_group": "I422", "property": "band gap", "method": {"name": "HSE06, without phonons or spin–orbit coupling, but for the values that name the coupling", "program": "dft", "known_error": "In our tests on crystals other than halides to which it gave 4 to 6 eV, HSE06 missed 14 measured band gaps by 0.4 eV on average, nearly always too narrow, and 28 edges of absorption by as much, either way."}, "notes": ["HSE06's band edges were sought on its k-mesh, at points where the ground state's bands lie at or near their edges, and where its own levels pointed to a narrower gap. So a place that symmetry doesn't fix is usually taken from those bands, and is only rough.", "Coordinates of k are in the reciprocal axes of the conventional cell."], "caution": "The crystal's structure or ground state is in some doubt; see the notes after the results.", "structure": {"cell": {"a": 7.494, "c": 5.894}, "sites": [["Sr", "2a", 0, 0, 0], ["Al", "4c", 0, 0.5, 0], ["S", "8j", 0.1615, 0.6615, 0.25]], "relaxed_in": "r²SCAN", "starting_structure": "a calculated one from the Alexandria database"}, "values": {"band_gap_eV": 4.95, "gap_type": "indirect", "valence_top_at": "zone-boundary point k = (1, 0, 0)", "conduction_bottom_at": "near k = (0.36, 0.36, 0)", "least_direct_gap_eV": 5.01, "least_direct_gap_at": "near k = (0.36, 0.36, 0)", "band_gap_with_spin_orbit_eV": 4.95}, "ground_state": {"method": "r²SCAN", "program": "dft", "energy_above_hull_meV_per_atom": 27, "band_gap_eV": 4.34, "magnetic_order": "none"}, "notes_on_the_results": {"notes": ["Spin–orbit coupling doesn't change the gap in r²SCAN on this structure, and so is taken not to change HSE06's.", "The remaining notes are on the crystal's structure and ground state.", "The crystal lies 27 meV per atom above another structure of this formula, one from the Materials Project in space group Fddd."]}, "run_times": {"this_property": ["HSE06 single point with band energies (7 atoms, 45 k-points, bands at 8 k-points): 12 s on 16 vCPUs (Intel Xeon).", "r²SCAN+SOC single point with band energies (7 atoms, 4×4×4 k-mesh, with a search for the band edges over many further k-points): 11 s on 16 vCPUs (Intel Xeon).", "Together these used 6.1 vCPU-minutes.", "Of these, the runs added for a study of the band edges with spin–orbit coupling (methods run: r²SCAN+SOC) used 2.9 vCPU-minutes.", "A calculation may also rest on runs that weren't added for it."]}}